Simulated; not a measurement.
{"material": "amorphous Hf₄₇Zr₄₀Al₁₃ oxynitride with 28% N", "family": "amorphous high-κ oxides", "design": {"base": "Hf", "second": "Zr", "second_percent": 40, "third": "Al", "third_percent": 13, "fourth": null, "fourth_percent": 0, "nitrogen": 28}, "nominal_atomic_percent": {"Al": 4.82, "Hf": 17.42, "N": 17.62, "O": 45.31, "Zr": 14.83}, "method": "One cell of this glass, which learned potentials quenched from the melt and DFT then relaxed. One cell's values scatter about the glass's. Springs kept the hot anions from pairing. So fast a quench leaves more disorder than a real glass has, and the composition may really crystallise or unmix. VASP then calculated the cells in r²SCAN+rVV10 at one k-point, without spin. A cell counts as relaxed if no force is over 0.15 eV/Å. A learned potential proposes how the ions follow a strain or a field, and directions in which it slides are pinned. That can leave one cell's modulus a fifth too high. The moduli are Voigt's averages, an upper bound. Neighbours are counted within 1.32 times the cation's usual distance to its three nearest anions, and their means are over the cations. The mean bond length averages each kind of bond's median. The formation energy is from the elements' crystals and molecules, whose runs had their own cutoff and k-meshes, with no correction. The electrons' responses are plain r²SCAN's. The spectrum is of independent electrons on a finer mesh, with the empty bands raised by HSE06's shift. Tauc's line is fitted where α is 30,000 to 200,000 per cm, and no gap is given where it ends well below the cells' lowest transitions. The index is at 633 nm, from ε∞ in a finite field, with that spectrum's dispersion.", "check_against_measurements": {"summary": "Against measurements on dense films and bulk glasses of oxides and oxynitrides, this method's mean error, and its root-mean-square error in a change, were: density 1% low and 5% (45 cases); Young's modulus 18% low and 21% (29 cases); index 1% high and 3% (34 cases); dielectric constant κ 3% low and 37% (76 cases); Tauc gap 13% low and 23% (31 cases, and 1 with no value). Over amorphous materials of all sorts, they were 1% high and 2% for 50 bond lengths, and 1% high and 13% for 53 coordination numbers. No formation energy or thermal conductivity was compared.", "properties": {"density": {"bar": "met", "least_change_taken_as_resolved": "12%"}, "Young's modulus": {"bar": "missed, with an error in a change of 21% (23% among films), against a bar of 11% and 64% for predicting no change", "least_change_taken_as_resolved": "26%"}, "refractive index": {"bar": "missed, with an error in a change of 4.1% among films, against a bar of 3.5% and 19% for predicting no change", "least_change_taken_as_resolved": "7%"}, "dielectric constant κ": {"bar": "missed, with an error in a change of 37% (45% among films), against a bar of 15% and 90% for predicting no change", "least_change_taken_as_resolved": "57%"}, "Tauc gap": {"bar": "missed, with an error in a change of 23%, against a bar of 9% and 39% for predicting no change", "least_change_taken_as_resolved": "26%"}, "mean bond length": {"bar": "missed, with an error in a change of 2.7% among films, against a bar of 2% and 22% for predicting no change", "least_change_taken_as_resolved": "4%"}, "mean coordination number": {"bar": "missed, with an error in a change of 13% (15% among films), against a bar of 10% and 69% for predicting no change", "least_change_taken_as_resolved": "17%"}}}, "known_limit": "In the comparison with measurements, five of nine films with much La or Zr had a calculated κ of 1.6 to 1.8 times the measured one, though two of LaLuO₃ had a third too little. So a rise in κ that comes from adding either may not be real.", "atoms_in_the_cell": {"Al": 5, "Hf": 17, "N": 17, "O": 46, "Zr": 15}, "density_g_per_cm3": 7.149, "youngs_modulus_gpa": 138.774, "mean_coordination": 5.865, "mean_bond_length_angstrom": 2.106, "formation_energy_ev_per_atom": -3.042, "static_dielectric_constant": 19.825, "refractive_index": 2.276, "tauc_gap_ev": 3.723, "bulk_modulus_gpa": 133.374, "shear_modulus_gpa": 52.305, "electronic_dielectric_constant": 4.926, "hse06_gap_between_levels_at_gamma_ev": 3.867, "failures": [], "structure_from_the_learned_potential": {"cubic_cell_side_angstrom": 10.854, "positions_angstrom": {"Al": [[6.636, 8.495, 10.482], [2.418, 5.853, 2.189], [9.35, 7.001, 10.182], [3.749, 9.468, 8.72], [4.596, 8.904, 5.637]], "Hf": [[1.855, 0.847, 1.775], [9.103, 9.675, 8.248], [5.221, 3.038, 6.226], [7.673, 7.61, 5.06], [6.19, 8.548, 2.558], [10.104, 4.689, 5.484], [7.769, 5.047, 7.593], [4.929, 5.625, 10.287], [5.002, 0.686, 3.934], [7.415, 10.699, 5.664], [7.558, 3.167, 3.86], [2.23, 3.654, 10.75], [5.315, 2.975, 0.964], [2.363, 1.202, 8.098], [9.979, 1.523, 6.517], [10.628, 1.242, 9.99], [0.932, 9.699, 6.391]], "N": [[5.641, 7.274, 5.52], [3.552, 2.052, 6.767], [6.11, 4.13, 2.656], [6.841, 6.729, 3.268], [9.558, 10.764, 5.41], [9.32, 3.524, 7.152], [6.668, 1.693, 4.909], [1.562, 7.474, 2.092], [9.023, 5.62, 9.054], [6.309, 1.614, 10.573], [10.638, 0.344, 8.15], [1.255, 2.629, 9.157], [6.075, 7.021, 0.611], [6.668, 9.765, 0.978], [7.423, 9.518, 3.947], [4.173, 4.873, 6.07], [3.222, 9.974, 1.333]], "O": [[9.32, 4.865, 3.36], [0.816, 10.009, 2.367], [9.183, 6.445, 1.033], [10.669, 8.513, 7.578], [7.859, 8.945, 6.766], [4.565, 8.605, 7.426], [2.472, 7.041, 6.886], [5.236, 9.278, 9.767], [0.473, 6.134, 4.585], [1.134, 0.987, 6.132], [2.925, 0.443, 3.705], [2.847, 9.069, 5.377], [8.247, 8.37, 9.687], [0.107, 7.767, 10.18], [0.954, 1.911, 3.332], [2.586, 8.414, 9.662], [4.152, 3.64, 10.105], [9.279, 2.832, 9.895], [6.523, 3.288, 7.843], [3.452, 5.249, 0.942], [3.461, 6.125, 9.009], [5.74, 1.135, 2.116], [8.047, 0.707, 7.534], [2.379, 10.063, 7.698], [6.101, 5.966, 8.507], [8.676, 6.092, 6.064], [4.259, 2.584, 4.27], [3.273, 5.879, 3.738], [3.356, 2.132, 1.112], [1.216, 3.755, 5.326], [6.48, 4.41, 0.038], [8.721, 0.286, 10.093], [9.603, 2.807, 4.625], [1.118, 5.235, 9.972], [4.607, 9.182, 3.587], [8.483, 2.617, 2.056], [0.626, 2.398, 0.858], [5.351, 10.488, 5.691], [9.409, 0.187, 2.074], [0.956, 4.748, 2.126], [3.705, 0.372, 9.409], [1.028, 10.821, 10.84], [9.352, 7.808, 3.647], [6.768, 4.416, 5.337], [0.592, 5.379, 7.256], [0.623, 9.014, 4.547]], "Zr": [[9.801, 9.826, 3.605], [10.548, 6.533, 2.698], [4.597, 6.576, 7.284], [2.186, 5.565, 5.591], [7.305, 5.607, 1.563], [7.762, 0.634, 1.123], [4.778, 10.808, 0.263], [1.482, 6.862, 8.711], [1.529, 8.893, 0.454], [2.372, 2.135, 4.96], [10.441, 3.132, 2.556], [2.413, 9.109, 3.403], [10.516, 4.216, 8.766], [7.585, 2.047, 9.076], [5.321, 5.517, 4.226]]}}, "structure_relaxed_by_dft": {"cubic_cell_side_angstrom": 10.858, "positions_angstrom": {"Al": [[6.634, 8.492, 10.485], [2.434, 5.838, 2.204], [9.359, 6.997, 10.189], [3.758, 9.473, 8.721], [4.592, 8.895, 5.625]], "Hf": [[1.853, 0.837, 1.777], [9.113, 9.668, 8.27], [5.206, 3.023, 6.236], [7.701, 7.626, 5.055], [6.162, 8.546, 2.542], [10.127, 4.721, 5.499], [7.753, 5.053, 7.584], [4.939, 5.622, 10.301], [4.983, 0.684, 3.934], [7.41, 10.715, 5.654], [7.56, 3.167, 3.9], [2.214, 3.653, 10.779], [5.302, 2.989, 0.995], [2.342, 1.2, 8.122], [9.958, 1.54, 6.51], [10.616, 1.218, 10.023], [0.967, 9.697, 6.415]], "N": [[5.677, 7.278, 5.544], [3.51, 2.077, 6.773], [6.126, 4.141, 2.685], [6.85, 6.747, 3.274], [9.486, 0.06, 5.267], [9.316, 3.549, 7.153], [6.619, 1.713, 4.94], [1.58, 7.464, 2.089], [9.032, 5.621, 9.044], [6.313, 1.624, 10.604], [10.643, 0.322, 8.155], [1.238, 2.621, 9.193], [6.078, 7.03, 0.621], [6.649, 9.773, 0.964], [7.421, 9.539, 3.902], [4.197, 4.891, 6.077], [3.252, 9.973, 1.352]], "O": [[9.356, 4.878, 3.355], [0.823, 9.983, 2.317], [9.192, 6.444, 1.031], [10.675, 8.514, 7.578], [7.905, 8.969, 6.735], [4.566, 8.622, 7.416], [2.488, 7.029, 6.904], [5.239, 9.274, 9.761], [0.498, 6.151, 4.582], [1.121, 0.974, 6.156], [2.914, 0.425, 3.717], [2.829, 9.025, 5.388], [8.252, 8.363, 9.7], [0.104, 7.777, 10.181], [0.926, 1.87, 3.341], [2.58, 8.431, 9.652], [4.137, 3.64, 10.122], [9.278, 2.818, 9.891], [6.532, 3.273, 7.842], [3.493, 5.225, 0.979], [3.471, 6.155, 9.048], [5.752, 1.146, 2.135], [8.08, 0.712, 7.508], [2.408, 10.072, 7.695], [6.101, 5.954, 8.522], [8.673, 6.097, 6.056], [4.229, 2.582, 4.285], [3.286, 5.9, 3.755], [3.355, 2.109, 1.116], [1.204, 3.752, 5.305], [6.476, 4.405, 0.068], [8.695, 0.273, 10.062], [9.593, 2.852, 4.654], [1.129, 5.234, 9.975], [4.597, 9.148, 3.623], [8.491, 2.596, 2.103], [0.614, 2.383, 0.869], [5.344, 10.483, 5.671], [9.475, 0.182, 1.936], [0.991, 4.727, 2.111], [3.72, 0.374, 9.393], [1.078, 10.836, 10.827], [9.38, 7.827, 3.643], [6.769, 4.414, 5.357], [0.602, 5.362, 7.246], [0.599, 9.127, 4.541]], "Zr": [[9.796, 9.879, 3.544], [10.56, 6.541, 2.704], [4.608, 6.597, 7.299], [2.2, 5.553, 5.607], [7.318, 5.615, 1.577], [7.742, 0.622, 1.135], [4.774, 10.816, 0.251], [1.489, 6.859, 8.723], [1.534, 8.895, 0.453], [2.35, 2.11, 4.962], [10.448, 3.127, 2.571], [2.404, 9.092, 3.412], [10.518, 4.204, 8.771], [7.582, 2.034, 9.088], [5.33, 5.519, 4.242]]}}, "run_times": ["melt and quench on the learned potential PET-MAD-S 1.6 (with VASP's single points, to correct its pressure), 6 runs (97 to 105 atoms): 6,591 to 9,249 s each on 4 vCPUs (AMD EPYC).", "r²SCAN+rVV10 relaxation in VASP, 6 runs (97 to 105 atoms): 245 to 802 s each on 16 vCPUs (AMD EPYC, Intel Xeon).", "r²SCAN response to a field in VASP, 4 runs (97 to 100 atoms): 1,954 to 2,333 s each on 16 vCPUs (AMD EPYC).", "r²SCAN+rVV10 force constants in VASP, 4 runs (97 to 100 atoms): 420 to 1,228 s each on 16 vCPUs (AMD EPYC, Intel Xeon).", "r²SCAN+rVV10 elastic constants in VASP, 5 runs (97 to 105 atoms): 686 to 2,746 s each on 16 vCPUs (AMD EPYC, Intel Xeon).", "HSE06 levels in VASP, 4 runs (97 to 100 atoms): 179 to 328 s each on 16 vCPUs (AMD EPYC, Intel Xeon).", "r²SCAN optical spectrum in VASP, 4 runs (97 to 100 atoms): 435 to 970 s each on 16 vCPUs (AMD EPYC, Intel Xeon).", "r²SCAN+rVV10 elastic constants in VASP, with no result: 997 s on 16 vCPUs (Intel Xeon)."]}